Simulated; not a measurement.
{"formula": "C6H6F4N4O8", "space_group": "P2_1/c", "property": "effective masses", "method": {"name": "r²SCAN+rVV10 without spin–orbit coupling or phonons, as the bare bands' conductivity masses, averaged over each edge's carriers at 300 K", "program": "The DFT code and BoltzTraP2 26.3.1"}, "notes": ["A carrier's mass is the harmonic mean over directions.", "The distance to the next band is the least at one k-point, among the states within 0.1 eV of the edge.", "A density-of-states mass gives the effective density of states at 300 K, and can lie under the conductivity mass where a band isn't parabolic.", "Values are capped at 50 mₑ. A heavier mass is only rough, and the interpolation's noise can make it far too light.", "Coordinates of k are in the reciprocal axes of the conventional cell.", "The remaining notes are on the crystal's structure and ground state.", "In a crystal of molecules, the gap in r²SCAN+rVV10 was typically 35 to 45% narrower than by G₀W₀ in our tests."], "caution": "Some of these results are doubtful; see the notes after them.", "values": {"electron_mass_mₑ": "over 50", "electron_masses_by_direction_mₑ": {"along b": 47, "at 24° from [10−1]": "over 50", "at 10° from [101]": "over 50"}, "electron_density_of_states_mass_mₑ": 30, "effective_density_of_conduction_states_at_300_K_per_cm3": 4.1e+21, "conduction_bottom_at": "zone-boundary point k = (0.5, 0.5, 0)", "distance_to_the_next_conduction_band_eV": 0.0, "hole_mass_mₑ": 21, "hole_masses_by_direction_mₑ": {"along a": 7.6, "along b": "over 50", "normal to the ab plane": "over 50"}, "hole_density_of_states_mass_mₑ": 23, "effective_density_of_valence_states_at_300_K_per_cm3": 2.7e+21, "valence_top_at": "zone-boundary point k = (0, 0.5, 0)", "distance_to_the_next_valence_band_eV": 0.0}, "structure": {"cell": {"a": 4.875, "b": 13.029, "c": 8.93, "beta": 105.24}, "sites": [["C", "4e", 0.0045, 0.0332, 0.2132], ["C", "4e", 0.1125, 0.0212, 0.0707], ["C", "4e", 0.1739, 0.1125, 0.4539], ["H", "4e", 0.0603, 0.0412, 0.7518], ["H", "4e", 0.172, 0.5874, 0.309], ["H", "4e", 0.3953, 0.6574, 0.9857], ["O", "4e", 0.0588, 0.6107, 0.0233], ["O", "4e", 0.2418, 0.0723, 0.3306], ["O", "4e", 0.2296, 0.2021, 0.7397], ["O", "4e", 0.3439, 0.7503, 0.7602], ["N", "4e", 0.4198, 0.1544, 0.5481], ["N", "4e", 0.4323, 0.2058, 0.685], ["F", "4e", 0.2043, 0.1128, 0.029], ["F", "4e", 0.3399, 0.544, 0.6007]], "relaxed_in": "r²SCAN+rVV10", "starting_structure": "a measured one from the Crystallography Open Database"}, "ground_state": {"method": "r²SCAN+rVV10", "program": "dft", "energy_above_hull_meV_per_atom": 453, "magnetic_order": "none"}, "notes_on_the_results": {"notes": ["Electrons, whose edge lies at the zone-boundary point k = (0.5, 0.5, 0): 47.0 mₑ along b, 65 at 24° from [10−1] and 74 at 10° from [101], with a harmonic mean of 60. Their density-of-states mass, with all bands and valleys, is 29.8 mₑ. Two bands meet at the edge, to within 5 meV.", "Holes, whose edge lies at the zone-boundary point k = (0, 0.5, 0): 7.60 mₑ along a, 180 along b and 210 normal to the ab plane, with a harmonic mean of 21.1. Their density-of-states mass, with all bands and valleys, is 22.9 mₑ. Two bands meet at the edge, to within 5 meV.", "A check of the slopes at some points suggests that the interpolation makes the electrons about 11% too heavy.", "The remaining notes are on the crystal's structure and ground state.", "Its volume ends 7% smaller than in the measured structure from which it began. The calculation leaves out thermal and zero-point expansion."], "on_the_method": {"known_error": "We have no test on crystals of molecules or on bands as narrow as its electrons' and holes', whose masses depend strongly on the functional, and whose real carriers often hop as small polarons."}}, "run_times": {"this_property": ["r²SCAN+rVV10 single point with band energies, 5 runs (56 atoms, 16 k-points): from 6 s (bands at 2 k-points) to 60 s (bands at 320 k-points) on 16 vCPUs (AMD EPYC), summing to 2.9 min.", "BoltzTraP2, band interpolation and Boltzmann transport (56 atoms, 12 bands, 101 irreducible k-points): 5 s on 4 vCPUs (AMD EPYC).", "Together these used 46 vCPU-minutes."]}}